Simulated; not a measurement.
{"title": "The resistivity that dilute Ag adds to W", "method": "Plane-wave PAW DFT in our DFT code, at 570 eV with a Fermi–Dirac smearing of 0.1 eV. In a small cell of 64 sites, r²SCAN relaxed each defect from one or more shaken starts with no symmetry, and the lowest end was searched for lower electronic and magnetic states in each functional but LAK, which is run without spin, and only where r²SCAN finds no moment. A moment that gains under 0.01 eV is dropped. That form, and up to two within 0.2 eV of it, were then relaxed with their symmetry held in a large cell of 216 sites at the crystal's own lattice, which chose between them. The resistivity is that of a lone defect in the infinite metal, to all orders in the large cell's self-consistent potential (on 4×4×4 k-points), and is averaged over its equivalent sites and orientations. One at.% is one defect for each 100 of the crystal's atoms. PBEsol, RPBE and LAK take the same structure, scaled to their own volume of the crystal. It's the cold, dilute limit, with no phonons, clusters or Kondo effect, and with no spin–orbit coupling unless that is named.", "our tests": "In our r²SCAN tests on about ten symmetric defects in six good metals, a denser mesh or a smearing of 0.04 eV changed the resistivity by at most 2%, and a cell of half the size by at most 4% (or 5% for one very weak scatterer). On 28 impurities' places, about twice as many fresh starts of the same kinds found nothing lower by more than about 0.01 eV, but other kinds of start often did. The functionals' spread is no bound on the error. Where H, B, C, N, O, F, P, S, Cl or Ar stands for a host atom, it was also searched from farther off that site. That found a lower form or pair at about one site in five, as their records say. Other guests had that search only in a few roomy hosts. About 600 of the searched sites also had a wider search in VASP, which led to a still lower form or pair at about 4% of them, so some of the rest probably have one too.", "lab check": "This method passed its lab check on elemental metals. The main method differed from the measured residual resistivities of 67 solutes and vacancies, in 12 elemental metals, by 30% on average, where our limit for passing is 35%. The 6 vacancies were off by a factor of 1.6 on average (5 too high), and the 12 solutes in cobalt by a factor of 1.6 on average (11 too low). The worst was a magnetic solute, too low by a factor of 4.9 in r²SCAN, but within a quarter in three other functionals. The main method differed from 6 less certain values, among them Ru's only two, by a factor of 2.3 on average. We found no measurement for Rh, Ir or a compound.", "host": {"formula": "W", "structure": "bcc", "space group": "Im-3m (229)", "a, b and c in r²SCAN, Å": [3.169, 3.169, 3.169]}, "defects": [{"defect": "Ag on the W site", "the added resistivity in the dilute limit, in µΩ·cm per at.%, as a mean over directions": {"r²SCAN": 8.82, "PBEsol": 7.79, "RPBE": 8.47, "LAK": 15.4}, "the methods' range, as % of their mean": 75, "that resistivity from the small cell, in r²SCAN": {"relaxed": 8.65, "with the host's atoms left on their sites": 7.64, "relaxed, with spin–orbit coupling": 9.99}, "the relaxed defect, in r²SCAN": {"nearest atoms' distances from it, Å (and those of their sites in the perfect crystal)": ["8 W at 2.79 (2.74)", "6 W at 3.14 (3.17)"], "largest move of a host atom, Å": 0.05, "swelling of the crystal at a fixed number of sites, Å³, from the stress": 1.1, "Bader charge, e": -0.5}, "search": {"starts": 1}, "doubts": ["Some of these results are doubtful; see the notes after them."], "notes_on_the_results": {"doubts": ["Spin–orbit coupling, which these values lack, raises the small cell's by 15%."]}}], "series": ["The resistivity of Ag in place of an atom in conductors for wiring", "The resistivity of foreign atoms on the W site of W"], "structures, in r²SCAN": {"crystal": {"primitive vectors, Å": [[-1.5845, 1.5845, 1.5845], [1.5845, -1.5845, 1.5845], [1.5845, 1.5845, -1.5845]], "atoms, Å": ["W 0 0 0"], "supercell, in primitive vectors": [[6, 0, 0], [0, 6, 0], [0, 0, 6]]}, "Ag on the W site": {"place in the crystal, Å": [0.0, 0.0, 0.0], "nearest atoms, from there": ["Ag 0 0 0", "W 1.611 1.611 -1.611", "W -1.611 -1.611 1.611", "W 1.611 -1.611 1.611", "W -1.611 1.611 -1.611", "W -1.611 1.611 1.611", "W 1.611 1.611 1.611", "W 1.611 -1.611 -1.611", "W -1.611 -1.611 -1.611", "W 3.137 0 0", "W -3.137 0 0", "W 0 3.137 0", "W 0 0 3.137", "W 0 -3.137 0", "W 0 0 -3.137", "W 0 -3.172 3.172", "W 0 3.172 -3.172", "W -3.172 0 3.172", "W 3.172 3.172 0", "W 3.172 0 3.172", "W -3.172 3.172 0", "W 0 3.172 3.172", "W 0 -3.172 -3.172", "W 3.172 0 -3.172", "W 3.172 -3.172 0", "W -3.172 0 -3.172", "W -3.172 -3.172 0"]}}, "run_times": ["r²SCAN relaxation of the perfect crystal in our DFT code (1 atoms): 5 s on 8 vCPUs (AMD EPYC).", "r²SCAN relaxations from several starts, without symmetry, in our DFT code (64 atoms): 817 s on 16 vCPUs (AMD EPYC).", "r²SCAN search for lower electronic states in our DFT code (64 atoms): 1,154 s on 16 vCPUs (Intel Xeon 6975P-C).", "PBEsol stresses of the perfect crystal, for its volume, in our DFT code (1 atoms): 7 s on 8 vCPUs (AMD EPYC).", "PBEsol search for lower electronic states in our DFT code (64 atoms): 133 s on 16 vCPUs (AMD EPYC).", "RPBE stresses of the perfect crystal, for its volume, in our DFT code (1 atoms): 7 s on 8 vCPUs (AMD EPYC).", "RPBE search for lower electronic states in our DFT code (64 atoms): 342 s on 16 vCPUs (Intel Xeon).", "r²SCAN relaxation in our DFT code (216 atoms): 298 s on 16 vCPUs (AMD EPYC 9755).", "r²SCAN residual resistivity in our DFT code, 3 runs (64 to 216 atoms): 42 to 940 s each on 16 vCPUs (AMD EPYC, AMD EPYC 9755, Intel Xeon 6975P-C).", "PBEsol residual resistivity in our DFT code (216 atoms): 643 s on 16 vCPUs (AMD EPYC 9755).", "RPBE residual resistivity in our DFT code, in which at least one calculation stopped for want of memory: 261 s on 16 vCPUs (AMD EPYC 9R45).", "RPBE residual resistivity in our DFT code (216 atoms): 28 s on one H100.", "LAK stresses of the perfect crystal, for its volume, in our DFT code (1 atoms): 7 s on 8 vCPUs (AMD EPYC).", "LAK residual resistivity in our DFT code (216 atoms): 345 s on 16 vCPUs (AMD EPYC).", "r²SCAN+SOC residual resistivity in our DFT code (64 atoms): 418 s on 16 vCPUs (Intel Xeon).", "r²SCAN single point on the perfect supercell in our DFT code, 2 runs (64 to 216 atoms): 17 to 57 s each on 16 vCPUs (AMD EPYC).", "PBEsol single point on the perfect supercell in our DFT code (216 atoms): 54 s on 16 vCPUs (AMD EPYC).", "RPBE single point on the perfect supercell in our DFT code (216 atoms): 72 s on 16 vCPUs (AMD EPYC).", "r²SCAN stresses of the perfect crystal, for its volume, in our DFT code (1 atoms): 6 s on 8 vCPUs (AMD EPYC)."]}